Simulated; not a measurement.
{"material": "amorphous SiO₂/largely crystalline HfO₂ with an oxide layer of 50% Ba and 50% In, at 3.6×10¹⁴ cations/cm²", "family": "thinner and thicker dipole layers between amorphous silica and largely crystalline hafnia", "design": {"dopant": "Ba", "codopant": "In", "share": 50, "cations": 4}, "added_cations_1e14_per_cm2": {"Ba": 1.81, "In": 1.81}, "method": "Learned potentials made this structure. NEP89 quenched the two films, and PET-MAD relaxed them, and then, with every mass set to 25 u, melted the middle of the stack at 5000 K, held it at 3200 K for 4.5 ps, cooled it to 1400 K in 9 ps and then to 100 K, and relaxed it. r²SCAN at 500 eV (PAW, Γ point, dipole correction) then relaxed it for up to 12 steps, towards 0.12 eV/Å. Atoms tagged 0 stayed where the potentials put them, and those tagged 2 moved as one body. The undoped stacks' and crystalline oxides' values were calculated beforehand in the DFT code, with the same PAW files. A threshold shift is the vacuum step of a blank, which is the same stack with a layer of HfO₂, less this stack's. The blank's layer has as many cations as this one. What HSE06 adds to the blank is taken from a blank with eight. No cell was tested for whether bonds still join the silica to the hafnia.", "check_against_measurements": "At this dose the method failed its check. With La, Al and Y, mean shifts from the blank were 0.165 V off, where predicting no shift gives 0.166, though the three came out in the measured order. From the stack with no layer, which wasn't the check's zero, they were 0.05 V off. The measured values were interpolated or scaled from other doses, and the other elements and quantities are unchecked at this one. No measured shift was compared for Ba. No measured shift was compared for In.", "limits": "There is no silicon channel, gate metal or fixed charge, and the layer was put at the interface by hand. The potentials have no explicit long-range electrostatics. PET-MAD's energies favour large dipoles more than r²SCAN's do, so it probably exaggerates differences between layers. The slab's free faces can set its gap. The melt's height is fixed by an assumed volume for each oxide, which the added thickness mostly repeats.", "note": "This is one small glass. Its step scatters from glass to glass by 0.6 to 1.2 V, depending on the layer, so only the mean of many is a prediction. A state's shares are as the DFT code divides it among the atoms, and another division would give other shares.", "zero_of_the_shifts": "The blank only adds HfO₂ to HfO₂, which should shift nothing, yet its vacuum step lies 0.21 ± 0.05 V from that of the stack with no layer, for an unknown cause. So the zero of these shifts is unsure by about that much, and those from the blank were mostly more negative than the measured ones.", "threshold_shift_of_all_cells_V": {"mean": -0.468, "standard_error": 0.082, "cells": 128, "mean_from_the_stack_with_no_layer": -0.255}, "r2SCAN": {"vacuum_step_hafnia_less_silica_eV": -0.397, "slab_gap_eV": 3.902, "highest_filled_state_shares": {"Si": 0.0, "O": 0.94, "Hf": 0.05, "Ba": 0.0, "In": 0.01}, "lowest_empty_state_shares": {"Si": 0.07, "O": 0.56, "Hf": 0.18, "Ba": 0.02, "In": 0.18}, "threshold_shift_V": -1.538, "largest_force_left_eV_per_angstrom": 0.188, "dopants": {"Ba": {"effective_coordination_number": 6.15, "oxygen_bond_angstrom": 2.778, "share_of_its_oxygens_on_Si": 0.64, "share_of_its_oxygens_on_Hf": 0.57}, "In": {"effective_coordination_number": 5.17, "oxygen_bond_angstrom": 2.152, "share_of_its_oxygens_on_Si": 0.55, "share_of_its_oxygens_on_Hf": 0.64}}, "Si_O_Si_bridges": 40, "oxygens_on_one_Si": 16, "O_O_bonds": 0}, "structure_from_the_learned_potentials": {"cell_angstrom": [10.5, 10.5, 28.0], "elements": "Si O O O O Si Si O O O Si O Si O O Si Si O Si Si O O O O O O O Si O O Si O O O O O O O Si O Si Si O O Si O Si O O O O Si O O O O Si O O O Si O O Si O O Si O O Si Si Si O Hf Hf O O O O O O O O Hf O Hf O O O O O Hf O Hf O Hf O O O O O Hf Hf O O Hf Hf O O O O O Hf Hf O O O O Hf Hf O O O O Hf Hf O O O O Hf Hf O O Hf Hf O Hf Hf O O O Hf O O Ba O O O O In Ba In", "tags": "000001011011011100101010101100101100001101100101011011011110000110100100221222121111112221212121122121112212111222111122122112111222222112212211111111111", "positions_angstrom": [[2.89, 8.423, 5.849], [7.888, 6.806, 6.197], [8.286, 2.009, 7.176], [9.665, 8.575, 5.701], [4.387, 8.602, 5.274], [0.874, 4.294, 11.674], [6.776, 9.222, 8.731], [4.29, 3.528, 9.72], [1.236, 2.524, 15.386], [8.072, 8.752, 7.867], [0.47, 10.111, 12.393], [0.468, 5.816, 11.381], [1.938, 3.24, 6.916], [7.097, 10.232, 9.906], [8.14, 9.369, 15.334], [8.114, 6.53, 9.639], [1.843, 8.073, 8.39], [3.144, 2.26, 6.437], [10.135, 7.211, 11.582], [1.388, 6.0, 6.391], [5.989, 1.86, 10.638], [4.971, 0.527, 5.684], [3.483, 7.456, 12.735], [1.742, 9.541, 5.492], [6.735, 7.555, 9.356], [8.966, 5.626, 8.386], [9.32, 7.477, 10.203], [0.659, 1.741, 16.74], [0.643, 9.047, 7.849], [0.4, 2.81, 6.612], [0.394, 1.656, 10.187], [2.182, 4.626, 6.153], [8.207, 1.273, 14.7], [1.049, 3.97, 13.251], [7.006, 9.18, 5.439], [5.868, 2.868, 6.128], [1.496, 6.551, 7.922], [10.315, 5.756, 6.094], [4.736, 7.672, 13.774], [4.774, 9.878, 10.83], [8.16, 8.385, 6.272], [6.084, 0.27, 11.126], [10.338, 0.525, 11.19], [10.125, 0.452, 6.221], [8.85, 5.644, 6.762], [2.068, 1.69, 10.194], [0.329, 9.528, 6.311], [2.372, 8.075, 9.901], [4.987, 1.571, 8.188], [7.522, 5.644, 10.874], [9.406, 3.844, 14.761], [9.874, 1.693, 7.193], [0.028, 3.152, 10.832], [10.126, 10.236, 13.75], [2.157, 7.042, 5.414], [9.202, 6.965, 12.842], [9.212, 0.046, 15.016], [2.402, 4.192, 11.083], [0.517, 8.543, 11.895], [5.635, 9.435, 7.604], [4.702, 1.822, 6.595], [6.578, 3.609, 8.49], [3.113, 8.473, 7.466], [0.496, 3.937, 14.808], [6.684, 4.2, 13.619], [1.97, 3.516, 8.501], [2.714, 3.156, 9.873], [10.328, 1.296, 8.678], [8.047, 4.34, 6.298], [5.565, 2.602, 9.294], [7.188, 3.207, 7.02], [5.518, 9.542, 5.99], [3.401, 2.116, 20.898], [10.4, 0.646, 22.292], [8.444, 7.391, 16.528], [6.896, 2.116, 20.903], [5.146, 4.603, 22.668], [5.152, 7.044, 22.719], [4.984, 8.55, 18.973], [5.152, 9.853, 22.665], [7.862, 6.328, 15.043], [6.8, 3.692, 16.816], [8.647, 9.006, 18.856], [4.78, 7.317, 17.222], [1.065, 5.29, 15.527], [10.467, 9.665, 18.322], [10.398, 4.644, 20.711], [10.395, 7.367, 20.906], [10.406, 9.895, 20.707], [8.596, 3.564, 19.187], [1.653, 9.85, 22.662], [1.569, 6.879, 16.802], [3.398, 4.644, 20.713], [3.584, 4.318, 18.508], [10.399, 2.118, 20.905], [7.026, 4.692, 18.579], [1.534, 8.79, 19.056], [3.399, 7.365, 20.909], [8.647, 4.603, 22.667], [3.833, 3.002, 17.039], [6.903, 7.363, 20.9], [10.355, 4.446, 18.628], [6.657, 9.828, 18.458], [3.268, 5.746, 17.096], [1.653, 1.792, 22.715], [3.402, 0.646, 22.29], [5.592, 1.869, 17.352], [8.645, 7.048, 22.726], [10.396, 8.22, 16.802], [4.936, 9.22, 14.117], [5.326, 5.809, 18.438], [3.405, 9.89, 20.708], [6.899, 5.897, 22.295], [8.647, 3.233, 21.194], [10.29, 2.919, 17.353], [6.618, 0.26, 12.621], [5.65, 10.31, 16.591], [6.723, 7.999, 17.206], [6.898, 0.648, 22.294], [8.648, 8.483, 21.191], [4.872, 0.667, 18.789], [1.646, 4.6, 22.667], [8.653, 9.856, 22.659], [5.354, 3.338, 19.066], [7.519, 5.961, 13.083], [1.648, 8.481, 21.191], [7.36, 1.1, 18.007], [3.034, 8.357, 16.97], [8.627, 5.82, 17.85], [5.147, 1.796, 22.721], [5.148, 3.235, 21.193], [5.152, 8.481, 21.192], [1.643, 7.042, 22.721], [6.899, 9.893, 20.71], [10.394, 5.896, 22.297], [6.322, 0.021, 14.681], [1.728, 3.622, 19.072], [1.65, 3.234, 21.191], [3.396, 5.895, 22.298], [10.122, 0.452, 16.326], [8.647, 1.796, 22.72], [6.9, 4.641, 20.712], [7.542, 3.18, 15.039], [0.878, 6.133, 18.374], [5.768, 1.95, 15.149], [3.916, 4.167, 14.829], [5.957, 7.094, 12.815], [1.997, 0.008, 12.625], [1.459, 0.769, 17.805], [4.7, 6.79, 15.142], [3.04, 9.152, 11.576], [4.672, 6.318, 10.525], [3.275, 9.937, 18.521]]}, "structure_after_r2SCAN": {"cell_angstrom": [10.5, 10.5, 28.0], "elements": "Si O O O O Si Si O O O Si O Si O O Si Si O Si Si O O O O O O O Si O O Si O O O O O O O Si O Si Si O O Si O Si O O O O Si O O O O Si O O O Si O O Si O O Si O O Si Si Si O Hf Hf O O O O O O O O Hf O Hf O O O O O Hf O Hf O Hf O O O O O Hf Hf O O Hf Hf O O O O O Hf Hf O O O O Hf Hf O O O O Hf Hf O O O O Hf Hf O O Hf Hf O Hf Hf O O O Hf O O Ba O O O O In Ba In", "tags": "000001011011011100101010101100101100001101100101011011011110000110100100221222121111112221212121122121112212111222111122122112111222222112212211111111111", "positions_angstrom": [[2.89, 8.423, 5.849], [7.888, 6.806, 6.197], [8.286, 2.009, 7.176], [9.665, 8.575, 5.701], [4.387, 8.602, 5.274], [0.714, 4.326, 11.562], [6.776, 9.222, 8.731], [4.233, 3.507, 9.735], [0.38, 2.503, 15.0], [8.072, 8.752, 7.867], [0.268, 9.99, 12.352], [0.39, 5.805, 11.061], [1.938, 3.24, 6.916], [7.013, 10.22, 9.917], [7.481, 9.338, 14.969], [8.028, 6.509, 9.574], [1.843, 8.073, 8.39], [3.144, 2.26, 6.437], [10.007, 7.11, 11.508], [1.388, 6.0, 6.391], [5.977, 1.883, 10.614], [4.971, 0.527, 5.684], [3.298, 7.169, 12.327], [1.742, 9.541, 5.492], [6.674, 7.552, 9.284], [8.966, 5.626, 8.386], [9.145, 7.507, 10.196], [-0.168, 1.746, 16.367], [0.643, 9.047, 7.849], [0.4, 2.81, 6.612], [0.346, 1.613, 10.191], [2.182, 4.626, 6.153], [7.692, 1.243, 14.313], [0.692, 4.23, 13.181], [7.006, 9.18, 5.439], [5.868, 2.868, 6.128], [1.496, 6.551, 7.922], [10.315, 5.756, 6.094], [4.526, 7.436, 13.374], [4.513, 10.033, 10.6], [8.16, 8.385, 6.272], [5.878, 0.276, 10.997], [10.272, 0.447, 11.121], [10.125, 0.452, 6.221], [8.85, 5.644, 6.762], [2.018, 1.658, 10.209], [0.329, 9.528, 6.311], [2.313, 8.121, 9.894], [4.987, 1.571, 8.188], [7.419, 5.524, 10.699], [8.68, 3.918, 13.963], [9.874, 1.693, 7.193], [-0.066, 3.105, 10.789], [9.676, 10.085, 13.528], [2.157, 7.042, 5.414], [9.124, 6.644, 12.739], [8.6, -0.031, 14.635], [2.299, 4.109, 11.146], [0.364, 8.428, 11.887], [5.635, 9.435, 7.604], [4.702, 1.822, 6.595], [6.578, 3.609, 8.49], [3.113, 8.473, 7.466], [-0.291, 3.972, 14.507], [6.089, 4.123, 13.284], [1.97, 3.516, 8.501], [2.658, 3.122, 9.898], [10.328, 1.296, 8.678], [8.047, 4.34, 6.298], [5.537, 2.627, 9.286], [7.188, 3.207, 7.02], [5.518, 9.542, 5.99], [2.496, 2.047, 20.308], [9.496, 0.576, 21.701], [7.68, 7.447, 16.244], [5.992, 2.046, 20.313], [4.241, 4.534, 22.078], [4.247, 6.975, 22.129], [4.114, 8.529, 18.433], [4.248, 9.783, 22.074], [7.338, 6.313, 14.762], [5.964, 3.687, 16.326], [7.779, 8.946, 18.292], [3.952, 7.292, 16.689], [-0.117, 5.193, 15.571], [9.63, 9.698, 17.893], [9.493, 4.574, 20.121], [9.49, 7.298, 20.316], [9.501, 9.825, 20.117], [7.714, 3.528, 18.604], [0.748, 9.78, 22.072], [0.717, 6.905, 16.531], [2.493, 4.575, 20.122], [2.668, 4.308, 17.891], [9.494, 2.049, 20.315], [6.156, 4.7, 18.064], [0.712, 8.752, 18.472], [2.494, 7.295, 20.318], [7.742, 4.534, 22.076], [2.993, 2.993, 16.423], [5.998, 7.294, 20.31], [9.484, 4.46, 18.027], [5.774, 9.808, 17.937], [2.429, 5.729, 16.447], [0.748, 1.722, 22.124], [2.497, 0.576, 21.699], [4.698, 1.877, 16.848], [7.74, 6.978, 22.136], [9.593, 8.209, 16.406], [4.474, 9.04, 13.599], [4.432, 5.793, 17.916], [2.5, 9.82, 20.118], [5.994, 5.828, 21.705], [7.742, 3.164, 20.603], [9.25, 2.846, 16.785], [6.274, 0.123, 12.507], [4.483, 10.274, 16.096], [5.863, 8.076, 16.666], [5.993, 0.578, 21.704], [7.744, 8.414, 20.601], [4.117, 0.679, 18.364], [0.742, 4.53, 22.077], [7.748, 9.787, 22.069], [4.445, 3.324, 18.484], [7.355, 5.687, 12.873], [0.743, 8.411, 20.6], [6.533, 0.959, 17.159], [2.223, 8.33, 16.436], [7.804, 5.86, 17.52], [4.242, 1.727, 22.131], [4.243, 3.166, 20.603], [4.247, 8.412, 20.602], [0.738, 6.972, 22.13], [5.994, 9.824, 20.12], [9.489, 5.826, 21.706], [5.699, -0.09, 14.448], [0.822, 3.53, 18.424], [0.745, 3.164, 20.601], [2.491, 5.826, 21.708], [9.413, 0.358, 16.003], [7.742, 1.727, 22.13], [5.995, 4.572, 20.122], [6.897, 3.052, 14.684], [0.21, 6.094, 18.14], [5.155, 1.872, 14.677], [3.43, 4.135, 14.2], [5.819, 6.938, 12.508], [1.772, -0.121, 12.722], [0.668, 0.847, 17.465], [4.331, 6.628, 14.753], [2.974, 9.158, 11.632], [4.515, 6.327, 10.198], [2.476, 9.961, 17.934]]}, "run_times": ["melt and quench of 2 cells with the learned potential PET-MAD, 64 runs (153 atoms): 2,117 to 4,718 s each on 4 vCPUs (AMD EPYC, Intel Xeon).", "r²SCAN relaxation, 128 runs (153 atoms): 93 to 873 s each on 16 vCPUs (AMD EPYC, Intel Xeon).", "HSE06 single point, 4 runs (153 atoms): 339 to 853 s each on 16 vCPUs (AMD EPYC, Intel Xeon)."]}